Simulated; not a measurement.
{"formula": "LiTa3O8", "space_group": "C2/c", "property": "surface energy and band edges", "of": {"face": "(1 1 0)", "termination": "O, with O at 1.30 Å beneath it as cut"}, "method": {"name": "r²SCAN on a slab, with HSE06 for the band edges that are marked so", "program": "dft", "known_error": "In our tests on ten faces, ionisation energies were on average 0.4 eV off in HSE06 and 0.8 in r²SCAN, and up to 1.1 and 1.7 too low (MgO), and seven faces' affinities 0.3 and 0.4 eV off on average, and up to 0.9 and 1.2; the surface energy is untested."}, "notes": ["The band edges are the crystal's own, and leave out the face's states in the gap.", "The cut isn't flat, but goes round some atoms.", "The cut breaks 10.6 Li–O (2.09 to 2.14 Å) and 5.3 Ta–O (2.04 Å) bonds per nm², for the two new faces together.", "The slab is bare and stoichiometric. A learned potential (PET-OMat) chose its cut and starting positions, from which r²SCAN relaxed it, with its middle held. A reconstruction may have been missed.", "The values leave out spin–orbit coupling.", "The remaining notes are on the crystal's structure and ground state.", "In a wide-gap oxide of Ti, V, Nb, Ta, Mo or W, the gap in r²SCAN is typically 0 to 15% below the measured edge of absorption, by our tests."], "caution": "Some of these results are doubtful; see the notes after them.", "values": {"surface_energy_J_per_m2": 1.02, "ionisation_energy_eV": 9.33, "electron_affinity_eV": 5.4, "ionisation_energy_hse06_eV": 10.18, "electron_affinity_hse06_eV": 5.2, "gap_at_face_eV": 3.55, "filled_surface_states_above_valence_top_eV": 0.38, "tensile_surface_stress_averaged_over_directions_N_per_m": 0.5, "outer_atoms_move_out_from_slab_middle_A": {"O": 0.08}}, "structure": {"cell": {"a": 9.429, "b": 11.566, "c": 5.045, "beta": 90.94}, "sites": [["Li", "4e", 0, 0.1572, 0.25], ["Ta", "4e", 0, 0.6692, 0.25], ["Ta", "8f", 0.2406, 0.0868, 0.7463], ["O", "8f", 0.1166, 0.3219, 0.0754], ["O", "8f", 0.1167, 0.1969, 0.6048], ["O", "8f", 0.1325, 0.4365, 0.5817], ["O", "8f", 0.1461, 0.0491, 0.064]], "relaxed_in": "r²SCAN", "starting_structure": "a measured one from the Crystallography Open Database", "slab": {"atoms": 72, "thickness_A": 21.9, "surface_cell": {"a": 5.04, "b": 7.46, "gamma": 89.4}}}, "ground_state": {"method": "r²SCAN", "program": "dft", "energy_above_hull_meV_per_atom": 0, "magnetic_order": "none"}, "notes_on_the_results": {"notes": ["The surface stress isn't converged with thickness: a thinner slab gives 1.0 N/m.", "The remaining notes are on the crystal's structure and ground state.", "The crystal's relaxation moved far from the starting structure."]}, "run_times": {"this_property": ["The learned potential PET-OMat, first guess at the structure, which DFT may not use (24 atoms): 7 s on 4 vCPUs (AMD EPYC).", "The learned potential PET-OMat, screening and relaxations of candidate slabs, 4 runs: from 3.0 min (at most 128 atoms, 1 face) to 9.3 min (at most 128 atoms, 13 faces) on 16 vCPUs (AMD EPYC), summing to 25 min.", "r²SCAN relaxation in a fixed cell, 8 runs (cell with vacuum): from 26 s (48 atoms, 8 k-points, 7 steps) to 2.2 min (144 atoms, 6 k-points, 9 steps) on 16 vCPUs (AMD EPYC), summing to 7.0 min.", "r²SCAN single point, 10 runs (cell with vacuum): from 12 s (48 atoms, 6 k-points) to 61 s (144 atoms, 6 k-points) on 16 vCPUs (AMD EPYC), summing to 4.2 min.", "r²SCAN single point, 5 runs: from 21 s (24 atoms, 54 k-points) to 36 s (48 atoms, 6 k-points, cell with vacuum) on 4 vCPUs (AMD EPYC), summing to 2.2 min.", "r²SCAN single point with band energies, 4 runs (cell with vacuum): from 45 s (72 atoms, 12 k-points, bands at 22 k-points) to 2.3 min (144 atoms, 6 k-points, bands at 17 k-points) on 16 vCPUs (AMD EPYC), summing to 4.8 min.", "r²SCAN single point with band energies, 2 runs (24 atoms, bands at 1 k-point): 10 s (24 k-points) and 12 s (30 k-points) on 4 vCPUs (AMD EPYC).", "HSE06 single point with band energies (24 atoms, 24 k-points, bands at 3 k-points): 33 s on 16 vCPUs (AMD EPYC).", "HSE06 single point, 3 runs (48 atoms, 6 k-points, cell with vacuum): 5.2 to 7.6 min each on 16 vCPUs (AMD EPYC), summing to 19 min.", "HSE06 single point (96 atoms, 2 k-points, cell with vacuum): 14 min on 32 vCPUs (AMD EPYC).", "Together these used 23 vCPU-hours.", "These runs were for 4 cuts of its faces together."]}}